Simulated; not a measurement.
{"formula": "Ba2SrGa2Si2", "space_group": "Immm", "property": "relaxed structure and formation energy", "method": {"name": "r²SCAN", "program": "dft", "known_error": "On alloys and other crystals with few anions or none in our tests, it missed measured formation enthalpies by 0.05 eV per atom and volumes by 1.5% on average. Its competing phases and elements may have used any of our builds. Put on one zero, their energies agreed within 0.13 meV per atom in nine of ten, but about one magnetic run in fifty ended in another state."}, "notes": ["A learned potential took the relaxation's first steps, and DFT finished it. No distortion of lower symmetry was looked for, except any that an order of spins or orbitals brings, so the crystal may be unstable against one.", "The hull is built from a list of measured and predicted phases of these elements, in the same method. Most of those were relaxed by a learned potential and then loosely by DFT, which in a few left the potential's cell as it was.", "The states at the Fermi level are averaged over about 0.1 eV.", "Our list of phases has no other structure of this formula, so none was compared."], "values": {"formation_energy_eV_per_atom": -0.565, "energy_above_hull_meV_per_atom": 2, "cohesive_energy_eV_per_atom": 3.55, "band_gap_eV": 0.0, "states_at_fermi_level_per_eV_per_atom": 0.29, "unenhanced_sommerfeld_coefficient_mJ_per_K2_per_mol_of_atoms": 0.68, "density_g_per_cm3": 4.53, "volume_Å3_per_atom": 29.24, "magnetic_order": "none", "dimensions_of_bonding": 3, "is_polar": false, "nearest_neighbours_Å": {"Ga–Ga": 2.43, "Ga–Si": 2.5, "Ba–Si": 3.4, "Sr–Ga": 3.46}, "neighbours": {"Ba": "5 Si (4 at 3.40 and 1 at 3.72 Å), 2 Ga at 3.43 Å, 2 Sr at 4.18 Å and 6 Ba (4 at 4.19 and 2 at 4.22 Å)", "Sr": "8 Ga at 3.46 Å, 4 Si at 3.54 Å, 4 Ba at 4.18 Å and 2 Sr at 4.22 Å", "Ga": "1 Ga at 2.43 Å, 2 Si at 2.50 Å, 2 Ba at 3.43 Å and 4 Sr at 3.46 Å", "Si": "2 Ga at 2.50 Å (115° apart), 5 Ba (4 at 3.40 and 1 at 3.72 Å) and 2 Sr at 3.54 Å"}, "lowest_mixture_of_other_formulas": [{"formula": "Ba3Ga2Si2", "space_group": "Immm", "share_of_atoms": 0.667, "formation_energy_eV_per_atom": -0.558, "structure_is_by_analogy": true}, {"formula": "Sr3Ga2Si2", "space_group": "Immm", "share_of_atoms": 0.333, "formation_energy_eV_per_atom": -0.585, "structure_is_by_analogy": true}], "energy_above_that_mixture_meV_per_atom": 2}, "structure": {"cell": {"a": 4.223, "b": 4.905, "c": 19.766}, "sites": [["Ba", "4i", 0, 0, 0.1826], ["Sr", "2b", 0, 0.5, 0.5], ["Ga", "4j", 0.5, 0, 0.4385], ["Si", "4i", 0, 0, 0.3708]], "relaxed_in": "r²SCAN", "before_relaxation": {"source": "a calculated one, made by putting other elements into a structure from the Materials Project or the Crystallography Open Database and relaxing it with the learned potential PET-OMat", "space_group": "Immm", "cell": {"a": 4.284, "b": 4.912, "c": 19.842}, "sites": [["Ba", "4i", 0, 0, 0.1818], ["Sr", "2b", 0, 0.5, 0.5], ["Ga", "4j", 0.5, 0, 0.4382], ["Si", "4i", 0, 0, 0.3701]]}}, "notes_on_the_results": {"notes": ["The formation energy is relative to bcc Ba, fcc Sr (ferromagnetic in r²SCAN, unlike the real metal; the moments lower that metal by about 8 meV per Sr atom), α-Ga and diamond Si.", "No moments survive from a start with parallel spins.", "Its electrons could fill whole bands, but these overlap the next by at least 0.87 eV."]}, "run_times": {"relaxation_and_ground_state": ["The learned potential PET-MAD, first guess at the structure, which DFT may not use (7 atoms): 11 s on 4 vCPUs (AMD EPYC).", "r²SCAN single point, 4 runs (7 atoms): from 8 s (48 k-points, spin-polarised) to 18 s (480 k-points) on 4 vCPUs (AMD EPYC), summing to 52 s.", "r²SCAN relaxation (7 atoms, 240 k-points, 5 steps): 10 s on 16 vCPUs (AMD EPYC).", "r²SCAN single point with band energies (7 atoms, 243 k-points, bands at 186 k-points): 8 s on 16 vCPUs (AMD EPYC).", "Together these used 9.0 vCPU-minutes."]}}